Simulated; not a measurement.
{"formula": "Ca3BiP", "space_group": "C2/c", "property": "relaxed structure and formation energy", "method": {"name": "r²SCAN+rVV10", "program": "our DFT code"}, "notes": ["A learned potential took the relaxation's first steps, and DFT finished it. No distortion of lower symmetry was looked for, except any that an order of spins or orbitals brings, so the crystal may be unstable against one.", "The values with spin–orbit coupling rest on a further run, with no atom moved. All the others leave it out. In our tests on six compounds, our DFT code and VASP differed by 0.01 eV per atom on average in the coupling's effect on the formation energy.", "The hull is built from a list of measured and predicted phases of these elements, in the same method. Most of those were relaxed by a learned potential and then loosely by DFT, which in a few left the potential's cell as it was.", "Without spin–orbit coupling, which lowers free atoms of Tl, Pb, Bi and Po, the cohesive energy is too high.", "A label such as Ca1 counts that element's sites, in the structure's order.", "The formation energy is relative to fcc Ca, rhombohedral Bi and black P (measured enthalpies usually start from red P or else from white P, which lies higher).", "Without spin–orbit coupling, the gap in r²SCAN+rVV10 of a compound of Pb, Bi or Po can be far wider than the real one, as it is in PbTe and Bi₂Te₃.", "With spin–orbit coupling a gap in r²SCAN+rVV10 is usually too narrow, so it needn't be nearer the real one than the gap without."], "structure": {"cell": {"a": 13.306, "b": 7.585, "c": 13.103, "beta": 109.11}, "sites": [["Ca", "8f", 0.0771, 0.2338, 0.0764], ["Ca", "8f", 0.1493, 0.4703, 0.8309], ["Ca", "8f", 0.1596, 0.0326, 0.3642], ["Bi", "8f", 0.1328, 0.2096, 0.6295], ["P", "4c", 0.25, 0.25, 0], ["P", "4e", 0, 0.2682, 0.25]], "relaxed_in": "r²SCAN+rVV10", "before_relaxation": {"source": "a calculated one from the Alexandria database", "space_group": "C2/c", "cell": {"a": 13.348, "b": 7.611, "c": 13.236, "beta": 108.86}, "sites": [["Ca", "8f", 0.0788, 0.237, 0.0784], ["Ca", "8f", 0.1487, 0.4785, 0.8367], ["Ca", "8f", 0.1566, 0.0231, 0.3601], ["Bi", "8f", 0.131, 0.2204, 0.6293], ["P", "4c", 0.25, 0.25, 0], ["P", "4e", 0, 0.2624, 0.25]]}}, "values": {"formation_energy_eV_per_atom": -1.201, "energy_above_hull_meV_per_atom": 23, "cohesive_energy_eV_per_atom": 3.75, "band_gap_eV": 1.36, "gap_is_direct": true, "least_direct_gap_eV": 1.36, "density_g_per_cm3": 3.83, "volume_Å3_per_atom": 31.24, "magnetic_order": "none", "formation_energy_with_spin_orbit_eV_per_atom": -1.187, "band_gap_with_spin_orbit_eV": 1.04, "least_direct_gap_with_spin_orbit_eV": 1.04, "dimensions_of_bonding": 3, "is_polar": false, "nearest_neighbours_Å": {"Ca–P": 2.75, "Ca–Bi": 3.19}, "neighbours": {"Ca1": "2 P at 2.80 Å (148° apart) and 2 Bi at 3.19 and 3.46 Å [CaP₂Bi₂, with angles of 88 to 148°]", "Ca2": "2 P at 2.75 and 2.76 Å (148° apart) and 2 Bi at 3.25 and 3.31 Å [CaP₂Bi₂, with angles of 92 to 148°]", "Ca3": "2 P at 2.79 and 2.80 Å (157° apart), 3 Bi (1 at 3.36, 1 at 3.50 and 1 at 3.85 Å) and 5 Ca at 3.79 to 3.88 Å [1 more Bi at 4.33 Å]", "Bi": "7 Ca at 3.19 to 3.85 Å [3 more Ca at 4.30 to 4.42 Å]", "P1": "6 Ca (2 at 2.75, 2 at 2.79 and 2 at 2.80 Å) [PCa₆ octahedron, angles 86 to 94°]", "P2": "6 Ca (2 at 2.76 and 4 at 2.80 Å) [PCa₆ octahedron, angles 86 to 101°]"}, "shortest_distances_of_other_pairs_Å": {"Ca–Ca": 3.77}, "lowest_mixture_of_other_formulas": [{"formula": "Ca3Bi2", "space_group": "Pnma", "share_of_atoms": 0.5, "formation_energy_eV_per_atom": -1.056, "structure_is_from": "our own calculations"}, {"formula": "Ca3P2", "space_group": "C2/m", "share_of_atoms": 0.5, "formation_energy_eV_per_atom": -1.333, "structure_is_from": "OQMD"}], "energy_above_that_mixture_meV_per_atom": -6}, "notes_on_the_results": {"notes": ["The crystal lies 23 meV per atom above another structure of this formula, one from OQMD in space group Pnma. That structure has a formation energy of −1.223 eV per atom and 30.9 Å³ per atom, and is listed with 20 atoms in its primitive cell. On its own mesh of k-points, that structure's gap is 1.4 eV in r²SCAN+rVV10.", "No moments survive from a start with parallel spins.", "The band gap is direct, at Γ."], "on_the_method": {"known_error": "On compounds with a large volume per atom in our tests, it missed measured formation enthalpies by 0.06 eV per atom and volumes by 1.7% on average. Its competing phases and elements may have used any of our builds. Put on one zero, their energies agreed within 0.13 meV per atom in nine of ten, but about one magnetic run in fifty ended in another state."}}, "run_times": {"relaxation_and_ground_state": ["The learned potential PET-MAD, first guess at the structure, which DFT may not use (20 atoms): 9 s on 4 vCPUs (Intel Xeon).", "Our DFT code, r²SCAN+rVV10 single point, 2 runs (20 atoms): 10 s (18 k-points, spin-polarised) and 10 s (64 k-points) on 16 vCPUs (AMD EPYC).", "Our DFT code, r²SCAN+rVV10 single point (20 atoms, 15 k-points): 10 s on 4 vCPUs (AMD EPYC).", "Our DFT code, r²SCAN+rVV10 relaxation (20 atoms, 18 k-points, 5 steps): 12 s on 16 vCPUs (AMD EPYC).", "Our DFT code, r²SCAN+rVV10 single point with band energies, 2 runs (20 atoms, 18 k-points): 14 s (bands at 5 k-points) and 25 s (bands at 60 k-points) on 16 vCPUs.", "Our DFT code, r²SCAN+rVV10+SOC single point with band energies, 2 runs (20 atoms, 15 k-points): 23 s (bands at 10 k-points) and 32 s (with a search for the band edges over many further k-points) on 16 vCPUs (AMD EPYC).", "Together these used 35 vCPU-minutes."]}}